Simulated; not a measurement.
{"formula": "Fe3CuAl4", "space_group": "P4/mmm", "property": "plasma frequency and Fermi velocity", "method": {"name": "r²SCAN", "program": "The DFT code and BoltzTraP2 26.3.1", "known_error": "In our tests on 28 metals, its plasma frequencies missed the measured ones by 13% in the median and were mostly too high, most of all in the magnets Fe and FeSn, at 1.7 and 2.6 times the measured."}, "notes": ["BoltzTraP2 interpolated the bands from 1734 irreducible k-points. The sums over the Fermi surface are at 300 K, without spin–orbit coupling. The plasma frequency is Drude's, unscreened. All electrons are taken to have one mean free path λ, which isn't calculated. Correlations that make electrons heavier are left out.", "These are the figures of the magnetic order that is given, and can change much with that order.", "The remaining notes are on the crystal's structure and ground state.", "r²SCAN puts the magnetic metals Cr, Fe and Co too low in energy beside many of their compounds, so one that has been made can seem unstable, most of all where that element is among its competing phases.", "r²SCAN can give a metal moments that are too large, or that the real one lacks, and can choose the wrong order."], "caution": "The crystal's structure or ground state is in some doubt; see the notes after the results.", "structure": {"cell": {"a": 2.983, "c": 11.169}, "sites": [["Fe", "1a", 0, 0, 0], ["Fe", "2g", 0, 0, 0.2447], ["Cu", "1b", 0, 0, 0.5], ["Al", "2h", 0.5, 0.5, 0.125], ["Al", "2h", 0.5, 0.5, 0.3672]], "relaxed_in": "r²SCAN", "starting_structure": "a calculated one from the Alexandria database"}, "values": {"plasma_frequency_eV": 3.2, "rms_fermi_velocity_1e5_m_per_s": 3.14, "resistivity_times_mean_free_path_1e-16_ohm_m2": 16.9, "lowest_plasma_frequency_eV": 2.05, "highest_plasma_frequency_eV": 3.65, "resistivity_times_mean_free_path_along_best_axis_1e-16_ohm_m2": 13.7, "resistivity_times_mean_free_path_along_worst_axis_1e-16_ohm_m2": 31.3}, "ground_state": {"method": "r²SCAN", "program": "dft", "energy_above_hull_meV_per_atom": 44, "magnetic_order": "antiferromagnetic"}, "notes_on_the_results": {"notes": ["The plasma frequency is 3.65 eV in the ab plane and 2.05 along c, with a root mean square of 3.20. On their own k-mesh, these sums have 0.50 states per eV and atom at the Fermi level.", "The resistivity times λ is 13.7 × 10⁻¹⁶ Ω m² in the ab plane and 31.3 along c, with a harmonic mean of 16.9.", "The remaining notes are on the crystal's structure and ground state.", "Another structure of this formula, one from Alexandria in space group P4/mmm too, with much the same sites but 2% larger in volume, lies 16 meV per atom below the crystal."]}, "run_times": {"this_property": ["r²SCAN single point with band energies, 13 runs (16 atoms, 432 k-points, spin-polarised): from 16 s (bands at 50 k-points) to 46 s (bands at 320 k-points) on 16 vCPUs (AMD EPYC), summing to 8.0 min.", "BoltzTraP2, band interpolation and Boltzmann transport, 5 runs (16 atoms, 18 bands): from 4 s (50 irreducible k-points) to 24 s (1,734 irreducible k-points) on 4 vCPUs (Intel Xeon), summing to 45 s.", "Together these used 2.2 vCPU-hours."]}}